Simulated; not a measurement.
{"material": "amorphous SiO₂/largely crystalline HfO₂ with an oxide layer of 75% Y and 25% Nb", "family": "dipole layers between amorphous silica and largely crystalline hafnia", "design": {"dopant": "Nb", "codopant": "Y", "share": 75}, "added_cations_1e14_per_cm2": {"Nb": 1.81, "Y": 5.44}, "method": "Learned potentials made this structure. NEP89 quenched the two films, and PET-MAD relaxed them, and then, with every mass set to 25 u, melted the middle of the stack at 5000 K, held it at 3200 K for 4.5 ps, cooled it to 1400 K in 9 ps and then to 100 K, and relaxed it. r²SCAN at 500 eV (PAW, Γ point, dipole correction) then relaxed it for up to 12 steps, towards 0.12 eV/Å. Atoms tagged 0 stayed where the potentials put them, and those tagged 2 moved as one body. The undoped stacks' and crystalline oxides' values were calculated beforehand in the DFT code, with the same PAW files. A threshold shift is the vacuum step of a blank, which is the same stack with a layer of HfO₂, less this stack's.", "check_against_measurements": "This method missed its check: for six elements, differences between mean shifts were 0.32 V off, where 0.25 was allowed and predicting no change gives 0.44. That supports a large change's direction, and not its size. The other quantities are unchecked. No measured shift was compared for Nb. Measured with Y alone, in other stacks: −0.14 V for 0.1 nm of its oxide, and −0.22 V for 0.7 nm (Zheng et al., IEEE Transactions on Electron Devices, 2022).", "limits": "There is no silicon channel, gate metal or fixed charge, and the layer was put at the interface by hand. The potentials have no explicit long-range electrostatics. PET-MAD's energies favour large dipoles more than r²SCAN's do, so it probably exaggerates differences between layers. The slab's free faces can set its gap. The melt's height is fixed by an assumed volume for each oxide, which the added thickness mostly repeats.", "note": "This is one small glass. Its step scatters from glass to glass by 0.6 to 1.2 V, depending on the layer, so only the mean of many is a prediction. A state's shares are as the DFT code divides it among the atoms, and another division would give other shares.", "zero_of_the_shifts": "The blank only adds HfO₂ to HfO₂, which should shift nothing, yet its vacuum step lies 0.26 ± 0.05 V from that of the stack with no layer, for an unknown cause. So the zero of these shifts is unsure by about that much, and those from the blank were mostly more negative than the measured ones.", "threshold_shift_of_all_cells_V": {"mean": -0.374, "standard_error": 0.071, "cells": 128, "mean_from_the_stack_with_no_layer": -0.109}, "r2SCAN": {"vacuum_step_hafnia_less_silica_eV": -2.869, "slab_gap_eV": 2.865, "highest_filled_state_shares": {"Si": 0.03, "O": 0.96, "Hf": 0.0, "Y": 0.01, "Nb": 0.0}, "lowest_empty_state_shares": {"Si": 0.0, "O": 0.32, "Hf": 0.07, "Y": 0.01, "Nb": 0.6}, "threshold_shift_V": 1.017, "largest_force_left_eV_per_angstrom": 0.212, "dopants": {"Nb": {"effective_coordination_number": 4.37, "oxygen_bond_angstrom": 1.899, "share_of_its_oxygens_on_Si": 0.12, "share_of_its_oxygens_on_Hf": 0.5}, "Y": {"effective_coordination_number": 4.99, "oxygen_bond_angstrom": 2.268, "share_of_its_oxygens_on_Si": 0.52, "share_of_its_oxygens_on_Hf": 0.44}}, "Si_O_Si_bridges": 43, "oxygens_on_one_Si": 11, "O_O_bonds": 0}, "structure_from_the_learned_potentials": {"cell_angstrom": [10.5, 10.5, 29.0], "elements": "Si Si Si O O O O O Si O O O O O O O O O Si O Si O O O Si O O O O O Si O Si O O Si Si O Si Si Si O O O Si O O O Si O O Si O Si Si O O O O O O O O Si O O O Si Si O Si Si Hf O O Hf Hf O Hf O O O O O O Hf O Hf O Hf Hf O O Hf Hf O O O O Hf O O Hf O O O O Hf Hf Hf O Hf O O O O O Hf O O O O O Hf O Hf Hf O Hf O O O Hf O Hf O O O O O Hf O O O O O Y Y O O O O O O Nb O O Y Y Nb Y O Y O O O", "tags": "1010001100100101101101001010101101011000111101100110110100011001010110001221222122211212222212121222111211211122111121211121212211112222212111211111111111111111111111", "positions_angstrom": [[4.67, 8.532, 11.148], [5.356, 6.507, 5.72], [5.578, 1.507, 9.027], [4.18, 5.397, 5.559], [1.628, 4.806, 5.487], [1.114, 8.47, 7.654], [4.745, 2.119, 10.292], [2.871, 3.553, 11.618], [8.049, 5.33, 5.932], [6.78, 2.412, 8.385], [8.415, 3.556, 11.677], [6.089, 2.103, 5.868], [2.906, 4.525, 7.783], [0.933, 9.992, 12.455], [0.042, 10.028, 5.855], [8.992, 6.24, 11.961], [4.506, 5.169, 9.999], [6.75, 5.894, 5.127], [3.27, 5.536, 9.034], [8.153, 9.254, 11.042], [1.043, 8.726, 6.062], [5.326, 8.114, 9.693], [2.514, 9.02, 5.503], [9.442, 9.755, 8.188], [0.568, 1.69, 9.347], [4.476, 9.098, 7.406], [4.69, 7.249, 12.089], [7.927, 3.803, 6.44], [9.758, 1.51, 12.836], [8.487, 1.21, 6.637], [9.288, 4.869, 11.219], [1.652, 0.644, 9.889], [0.017, 8.71, 8.812], [9.885, 7.404, 16.482], [3.513, 2.834, 5.846], [0.026, 0.284, 13.603], [8.837, 1.98, 11.579], [0.571, 7.324, 5.401], [4.574, 1.642, 6.219], [4.758, 7.742, 8.24], [3.839, 2.158, 11.631], [9.68, 1.67, 10.208], [6.352, 0.168, 9.486], [2.963, 0.882, 11.965], [0.358, 5.767, 5.84], [1.247, 3.13, 9.53], [0.649, 8.967, 10.29], [5.62, 6.753, 7.303], [9.351, 6.058, 8.366], [0.31, 4.381, 11.666], [9.126, 4.98, 9.574], [4.083, 9.208, 5.825], [1.993, 5.535, 10.08], [2.914, 7.28, 14.851], [9.804, 0.37, 7.059], [9.613, 7.417, 9.172], [4.896, 7.964, 5.101], [0.142, 5.61, 7.461], [4.504, 1.344, 7.824], [6.278, 0.466, 14.628], [3.498, 8.769, 14.862], [0.369, 1.413, 7.764], [4.37, 0.25, 5.402], [1.579, 4.125, 10.731], [9.456, 5.36, 5.105], [3.141, 9.058, 10.958], [3.315, 7.041, 8.406], [1.991, 10.182, 11.163], [6.936, 10.27, 10.968], [8.207, 6.273, 7.252], [3.06, 4.377, 6.16], [7.349, 2.369, 6.849], [6.243, 7.447, 18.228], [9.914, 5.161, 23.843], [6.417, 7.968, 23.898], [9.972, 7.435, 18.474], [1.167, 9.119, 23.467], [9.916, 10.411, 23.844], [8.164, 3.868, 23.472], [1.037, 1.16, 18.148], [1.166, 7.649, 22.077], [1.164, 5.125, 21.885], [2.914, 5.161, 23.839], [1.448, 6.853, 14.333], [9.907, 6.317, 20.264], [2.916, 1.286, 22.369], [0.126, 3.331, 16.888], [8.168, 9.118, 23.472], [6.412, 2.718, 23.899], [6.415, 1.282, 22.374], [1.165, 3.869, 23.467], [8.163, 2.398, 22.085], [4.487, 6.181, 18.294], [2.916, 6.535, 22.369], [8.032, 5.015, 19.774], [4.674, 10.374, 21.886], [6.481, 8.996, 19.631], [2.916, 7.971, 23.894], [4.671, 5.126, 21.887], [4.666, 3.869, 23.469], [5.705, 4.154, 14.918], [2.814, 6.312, 20.24], [1.214, 4.856, 19.855], [8.166, 7.648, 22.083], [6.318, 5.963, 16.604], [6.332, 6.225, 20.177], [8.165, 5.122, 21.889], [4.608, 4.73, 19.73], [4.223, 5.17, 16.293], [2.814, 7.542, 18.593], [4.668, 7.65, 22.081], [9.913, 1.283, 22.372], [3.025, 1.008, 20.231], [8.138, 1.224, 18.248], [4.003, 6.093, 14.424], [6.38, 1.038, 20.199], [8.165, 10.373, 21.889], [8.057, 10.341, 19.76], [6.415, 5.159, 23.846], [6.375, 3.673, 19.933], [5.027, 0.759, 17.992], [2.553, 4.154, 15.959], [1.164, 10.374, 21.885], [1.411, 10.43, 19.759], [9.919, 7.971, 23.895], [4.69, 10.171, 19.689], [4.669, 9.119, 23.47], [1.163, 2.398, 22.078], [9.851, 2.334, 18.382], [8.827, 4.898, 15.331], [1.081, 8.713, 18.608], [9.945, 3.752, 19.776], [6.417, 6.533, 22.373], [4.666, 2.4, 22.079], [9.915, 6.534, 22.37], [6.416, 10.409, 23.848], [2.917, 10.412, 23.837], [4.842, 2.64, 12.854], [2.914, 2.721, 23.893], [7.987, 3.858, 17.964], [6.302, 2.304, 18.334], [2.863, 6.853, 16.506], [9.916, 2.721, 23.896], [6.764, 8.661, 16.634], [1.068, 6.023, 18.198], [2.826, 3.792, 19.65], [1.862, 2.086, 16.259], [4.592, 5.226, 12.185], [8.986, 9.195, 18.401], [4.943, 3.744, 17.778], [4.0, 1.506, 15.526], [9.48, 9.563, 13.988], [8.111, 6.535, 18.433], [3.02, 9.032, 20.014], [7.325, 4.433, 16.166], [0.77, 0.844, 14.902], [5.617, 9.717, 11.754], [4.921, 9.818, 16.057], [8.758, 9.184, 16.056], [5.491, 2.101, 14.664], [0.59, 5.523, 15.888], [6.818, 2.445, 16.215], [9.738, 8.256, 11.912], [4.448, 8.696, 18.012], [7.427, 1.194, 11.626], [9.944, 0.826, 20.199]]}, "structure_after_r2SCAN": {"cell_angstrom": [10.5, 10.5, 29.0], "elements": "Si Si Si O O O O O Si O O O O O O O O O Si O Si O O O Si O O O O O Si O Si O O Si Si O Si Si Si O O O Si O O O Si O O Si O Si Si O O O O O O O O Si O O O Si Si O Si Si Hf O O Hf Hf O Hf O O O O O O Hf O Hf O Hf Hf O O Hf Hf O O O O Hf O O Hf O O O O Hf Hf Hf O Hf O O O O O Hf O O O O O Hf O Hf Hf O Hf O O O Hf O Hf O O O O O Hf O O O O O Y Y O O O O O O Nb O O Y Y Nb Y O Y O O O", "tags": "1010001100100101101101001010101101011000111101100110110100011001010110001221222122211212222212121222111211211122111121211121212211112222212111211111111111111111111111", "positions_angstrom": [[4.653, 8.506, 11.15], [5.356, 6.507, 5.72], [5.589, 1.484, 8.989], [4.18, 5.397, 5.559], [1.628, 4.806, 5.487], [1.114, 8.47, 7.654], [4.619, 2.087, 10.126], [2.683, 3.459, 11.484], [8.049, 5.33, 5.932], [6.78, 2.412, 8.385], [8.296, 3.557, 11.604], [6.089, 2.103, 5.868], [2.906, 4.525, 7.783], [0.831, 10.029, 12.422], [0.042, 10.028, 5.855], [8.79, 6.22, 11.951], [4.469, 5.149, 9.955], [6.75, 5.894, 5.127], [3.235, 5.539, 9.012], [8.14, 9.226, 11.041], [1.043, 8.726, 6.062], [5.313, 8.105, 9.698], [2.514, 9.02, 5.503], [9.442, 9.755, 8.188], [0.474, 1.728, 9.339], [4.476, 9.098, 7.406], [4.767, 7.244, 12.107], [7.927, 3.803, 6.44], [9.725, 1.641, 12.774], [8.487, 1.21, 6.637], [9.151, 4.885, 11.181], [1.594, 0.767, 9.968], [0.017, 8.71, 8.812], [8.984, 7.417, 15.796], [3.513, 2.834, 5.846], [-0.106, 0.342, 13.51], [8.748, 1.995, 11.521], [0.571, 7.324, 5.401], [4.574, 1.642, 6.219], [4.758, 7.742, 8.24], [3.682, 2.119, 11.409], [9.558, 1.648, 10.147], [6.359, 0.156, 9.473], [2.972, 0.807, 11.943], [0.358, 5.767, 5.84], [1.018, 3.228, 9.448], [0.679, 9.014, 10.269], [5.62, 6.753, 7.303], [9.351, 6.058, 8.366], [0.194, 4.457, 11.646], [9.056, 4.981, 9.544], [4.083, 9.208, 5.825], [1.958, 5.561, 10.073], [2.119, 7.33, 14.202], [9.804, 0.37, 7.059], [9.656, 7.399, 9.204], [4.896, 7.964, 5.101], [0.142, 5.61, 7.461], [4.504, 1.344, 7.824], [5.889, 0.345, 14.448], [2.836, 8.743, 14.181], [0.369, 1.413, 7.764], [4.37, 0.25, 5.402], [1.429, 4.165, 10.666], [9.456, 5.36, 5.105], [3.106, 9.014, 10.965], [3.315, 7.041, 8.406], [1.916, 10.138, 11.131], [6.924, 10.237, 10.951], [8.207, 6.273, 7.252], [3.06, 4.377, 6.16], [7.349, 2.369, 6.849], [5.335, 7.448, 17.628], [9.005, 5.074, 23.203], [5.509, 7.881, 23.258], [9.061, 7.408, 17.745], [0.259, 9.032, 22.827], [9.007, 10.324, 23.204], [7.256, 3.782, 22.832], [0.151, 1.14, 17.661], [0.257, 7.562, 21.437], [0.256, 5.038, 21.245], [2.006, 5.074, 23.198], [0.636, 7.05, 13.63], [8.995, 6.262, 19.596], [2.007, 1.199, 21.728], [-0.511, 3.45, 16.559], [7.259, 9.031, 22.832], [5.504, 2.632, 23.259], [5.506, 1.195, 21.734], [0.257, 3.782, 22.826], [7.255, 2.311, 21.445], [3.574, 6.165, 17.662], [2.008, 6.448, 21.728], [7.168, 5.008, 19.17], [3.766, 10.288, 21.246], [5.569, 8.976, 19.036], [2.008, 7.884, 23.254], [3.762, 5.039, 21.247], [3.758, 3.782, 22.829], [5.007, 4.225, 14.432], [1.918, 6.222, 19.599], [0.292, 4.813, 19.158], [7.258, 7.561, 21.442], [5.422, 6.08, 15.985], [5.434, 6.188, 19.544], [7.256, 5.035, 21.248], [3.688, 4.707, 19.081], [3.427, 5.209, 15.657], [1.898, 7.511, 17.952], [3.76, 7.563, 21.44], [9.005, 1.196, 21.731], [2.116, 0.936, 19.606], [7.259, 1.19, 17.633], [3.119, 6.064, 13.801], [5.49, 1.004, 19.57], [7.256, 10.286, 21.249], [7.161, 10.297, 19.122], [5.506, 5.072, 23.206], [5.461, 3.648, 19.33], [4.064, 0.818, 17.42], [1.75, 4.227, 15.372], [0.256, 10.288, 21.244], [0.486, 10.341, 19.153], [9.01, 7.884, 23.255], [3.77, 10.131, 19.063], [3.761, 9.032, 22.829], [0.255, 2.311, 21.437], [9.002, 2.326, 17.809], [8.061, 4.912, 14.839], [0.167, 8.675, 17.984], [9.077, 3.658, 19.283], [5.508, 6.446, 21.732], [3.758, 2.313, 21.439], [9.006, 6.447, 21.73], [5.508, 10.322, 23.207], [2.009, 10.325, 23.197], [4.813, 2.675, 12.479], [2.005, 2.634, 23.252], [7.206, 3.839, 17.466], [5.449, 2.291, 17.779], [1.978, 6.899, 15.838], [9.008, 2.634, 23.256], [5.865, 8.664, 16.114], [0.198, 6.046, 17.54], [1.906, 3.745, 18.844], [1.465, 2.24, 16.17], [4.431, 5.221, 12.08], [8.077, 9.162, 17.759], [4.096, 3.733, 17.145], [3.498, 1.58, 14.933], [9.223, 9.72, 13.813], [7.212, 6.468, 17.759], [2.12, 8.956, 19.398], [6.559, 4.582, 15.712], [0.639, 0.859, 14.826], [5.592, 9.71, 11.735], [4.093, 9.832, 15.468], [7.8, 9.306, 15.412], [5.101, 2.015, 14.236], [-0.186, 5.537, 15.214], [6.201, 2.58, 15.741], [9.743, 8.179, 11.92], [3.537, 8.699, 17.395], [7.372, 1.162, 11.65], [9.02, 0.741, 19.6]]}, "run_times": ["melt and quench of 2 cells with the learned potential PET-MAD, 64 runs (166 atoms): 2,129 to 5,341 s each on 4 vCPUs (AMD EPYC, Intel Xeon).", "r²SCAN relaxation, 128 runs (166 atoms): 112 to 781 s each on 16 vCPUs (AMD EPYC, Intel Xeon).", "HSE06 single point, 4 runs (166 atoms): 390 to 720 s each on 16 vCPUs (AMD EPYC, Intel Xeon)."]}